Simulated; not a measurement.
{"formula": "C14H18N2Ni2O14", "space_group": "P-1", "property": "band gap", "method": {"name": "HSE06, without phonons or spin–orbit coupling", "program": "dft", "known_error": "In our tests on 44 magnetic insulators of 3d metals, HSE06 missed the measured gap, mostly an edge of absorption, by 0.7 eV on average, and was usually too wide."}, "notes": ["Excitations within a partly filled d shell can absorb light far below this gap.", "Coordinates of k are in the reciprocal axes of the conventional cell.", "The remaining notes are on the crystal's structure and ground state.", "r²SCAN+U+rVV10 can choose the wrong magnetic order, or give one to a crystal that really has none."], "structure": {"cell": {"a": 7.171, "b": 7.906, "c": 9.242, "alpha": 97.19, "beta": 101.98, "gamma": 115.99}, "sites": [["N", "2i", 0.1719, 0.0687, 0.44], ["H", "2i", 0.0025, 0.1868, 0.7293], ["H", "2i", 0.1885, 0.0228, 0.8951], ["H", "2i", 0.2263, 0.6956, 0.5318], ["H", "2i", 0.3165, 0.315, 0.6188], ["H", "2i", 0.3183, 0.5952, 0.4225], ["H", "2i", 0.3356, 0.4921, 0.985], ["H", "2i", 0.3861, 0.8516, 0.3397], ["H", "2i", 0.4197, 0.1674, 1.0011], ["H", "2i", 0.5011, 0.9236, 0.2113], ["Ni", "2i", 0.3967, 0.1798, 0.3251], ["C", "2i", 0.0019, 0.1046, 0.6261], ["C", "2i", 0.0897, 0.4183, 0.0998], ["C", "2i", 0.1015, 0.5789, 0.8928], ["C", "2i", 0.1747, 0.1742, 0.5658], ["C", "2i", 0.1891, 0.4965, 0.9928], ["C", "2i", 0.1892, 0.3241, 0.1968], ["C", "2i", 0.2095, 0.6597, 0.7769], ["O", "2i", 0.0983, 0.6737, 0.6601], ["O", "2i", 0.1329, 0.148, 0.1476], ["O", "2i", 0.3368, 0.1021, 0.8943], ["O", "2i", 0.3426, 0.424, 0.3194], ["O", "2i", 0.3449, 0.721, 0.4825], ["O", "2i", 0.391, 0.9235, 0.2603], ["O", "2i", 0.4096, 0.7054, 0.806]], "relaxed_in": "r²SCAN+U+rVV10 (U = 2.4 eV on Ni)", "starting_structure": "a measured one from the Crystallography Open Database"}, "values": {"band_gap_eV": 4.04, "gap_type": "direct", "valence_top_at": "zone-boundary point k = (0, 0.5, −0.5)", "conduction_bottom_at": "zone-boundary point k = (0, 0.5, −0.5)", "least_direct_gap_eV": 4.04, "sizes_of_the_largest_moments_within_atomic_spheres_μB": {"Ni": 1.71}}, "ground_state": {"method": "r²SCAN+U+rVV10", "program": "dft", "energy_above_hull_meV_per_atom": 135, "band_gap_eV": 2.85, "magnetic_order": "antiferromagnetic"}, "run_times": {"this_property": ["HSE06 single point with band energies (50 atoms, 18 k-points, bands at 6 k-points, spin-polarised): 2.8 min on 16 vCPUs (Intel Xeon)."]}}